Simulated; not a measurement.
{"formula": "NbNiRhPt", "space_group": "I-4m2", "property": "optical response and colour of a metal", "method": {"name": "r²SCAN", "program": "dft", "known_error": "In our tests on 21 metals, its reflectance near 633 nm missed the measured one by 4 percentage points in the median, but by 19 to 28 in copper, TiN and AuAl₂, and in an earlier test by 38 in VN."}, "notes": ["The spectrum is that of independent particles, without local fields or spin–orbit coupling. The free electrons' damping isn't calculated, but taken as 0.1 eV. The transitions between bands are smeared by 0.1 eV, and their lifetimes, which would smooth peaks and dips, are left out.", "A reflectance is a flat surface's at normal incidence, and the colour is that of its mirror reflection in daylight. They and ε are means over polarisations. The film is free-standing and has that mean ε, and the sunlight is AM1.5G. The sphere is far smaller than the wavelength, and a value for a range is a mean over photon energy. The dip is the lowest clear local minimum from 390 to 750 nm, and its place is only rough.", "The lowest plasmon is taken as the first energy at which ε₁ rises through zero with an ε₂ under 2, or under 5 if that zero is sharp. The strongest peak of energy loss can lie far higher. Over 8 eV ε₁ often grazes zero, so the plasmon can be many eV wide, and another zero could have counted. Its energy hasn't been tested against measurement."], "structure": {"cell": {"a": 3.861, "c": 7.618}, "sites": [["Nb", "2a", 0, 0, 0], ["Ni", "2b", 0, 0, 0.5], ["Rh", "2c", 0, 0.5, 0.25], ["Pt", "2d", 0, 0.5, 0.75]], "relaxed_in": "r²SCAN", "starting_structure": "a calculated one from the Alexandria database"}, "values": {"unscreened_plasma_energy_of_free_electrons_eV": 4.57, "least_unscreened_plasma_energy_over_polarisations_eV": 4.44, "polarisation_of_plasmon_and_onset": "none, as they are those of the mean ε", "lowest_plasmon_eV": 22.17, "interband_onset_eV": null, "reflectance_percent": {"450 nm": 58, "550 nm": 59, "633 nm": 55, "650 nm": 55}, "permittivity_at_633_nm": {"ε1": 16, "ε2": 30}, "dip_in_reflectance": {"wavelength_nm": 740, "reflectance_percent": 52}, "interband_ε2": {"0.5 eV": 60, "0.75 eV": 38, "1 eV": 34, "1.25 eV": 32, "1.5 eV": 27, "2 eV": 31, "3 eV": 36, "5 eV": 8.8}, "colour_CIELAB": {"L*": 81, "a*": -2, "b*": -1, "C*": 2}, "sunlight_absorbed_by_an_opaque_piece_percent": 40, "daylight_through_a_10_nm_film_percent": 12, "width_of_hyperbolic_range_eV": 0.0, "absorption_of_a_small_sphere_in_water_um2_per_um3": {"400 to 700 nm": 7.0, "700 to 1350 nm": 4.2}, "mean_interband_ε2_from_800_to_2500_nm": 36}, "ground_state": {"method": "r²SCAN", "program": "dft", "energy_above_hull_meV_per_atom": 27, "magnetic_order": "none"}, "notes_on_the_results": {"notes": ["The free electrons' plasma energy is 4.57 eV (4.4 across c and 4.8 along c). The mean ε₁ first rises through zero at 0.94 eV, but with an ε₂ of 37 that is too damped to count as a plasmon. The lowest zero that is sharp, or has little loss, is the plasmon at 22.17 eV.", "Up to 8 eV, the mean ε₂ of the transitions between bands has a local peak of 39 at 3.2 eV. It is already over 1 at 0.3 eV, the lowest energy that is looked at, so no onset is given. A clear window, in which it stays under 1 just above the plasmon, is looked for only where the plasmon lies under 5 eV.", "At 633 nm, depending on the polarisation, it reflects 58% across c and 50% along c, a contrast of 7 points by the unrounded values.", "The absorption of a small sphere of it in water has no strong, clear peak between 0.5 and 5 eV, but rises to 55 μm² per μm³ by 5 eV. The sphere's plasmon needs ε₁ near −3.5 and a small ε₂.", "From 0.81 eV to 1.14 eV, ε₁ is negative for one polarisation and positive for another, and that is the widest of several such stretches. But to count as hyperbolic it has to be larger in size than ε₂ in both, and no such range is 0.05 eV wide. Within that stretch it comes nearest at 1.04 eV, where ε is 8.9 + 39i across c and −6.9 + 29i along c."]}, "run_times": {"this_property": ["r²SCAN single point with independent-particle optics (4 atoms, 1,024 k-points, 73 bands, k·p interpolation between the k-points): 60 s on 4 vCPUs (AMD EPYC)."]}}